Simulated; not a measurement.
{"formula": "CuAlBr4", "space_group": "P-42c", "property": "point defect", "of": {"defect": "Ti on Al's site"}, "method": {"name": "r²SCAN+rVV10 supercell at one k-point, searched from several starting structures in PBEsol, corrected for its size, and set against HSE06's band edges", "program": "VASP 6.6.1, with our DFT code for the band edges and the permittivity, and pydefect 0.10.1 for the correction", "known_error": "Twenty-nine levels of Ti to Cu, nearly all in tetrahedral semiconductors, were 0.2 eV from measured ones on average, but both in gaps of over 3.5 eV were 0.8 too high; formation energies were 0.5 eV off for Schottky and Frenkel pairs, nearly all in halides, and a like calculation of neutral oxygen vacancies was 0.8 eV off."}, "notes": ["Charges from +1 to −1 were calculated, in a supercell of 48 atoms whose images lie 11.2 Å apart. There, at one mean-value k-point, away from Γ, VASP relaxed eleven defect structures with PBEsol, and then, with r²SCAN+rVV10, the best at each charge that the defect held. A relaxation stops, often at its first step in the second functional, once it is predicted to gain under 4 meV more in the first or 8 meV in the second, and that gain is counted. One that runs out of steps may have up to 50 meV left. The size correction (after Kumagai and Oba) uses a static permittivity of 4.6 to 5.6 by axis.", "Where Ti has a partly filled d or f shell, its levels are less sure, since r²SCAN misplaces such a shell.", "Each charge's spin was chosen at a k-point that splits degenerate levels, and in PBEsol unless another came close there, so a higher one may be the true one. Only the nearest neighbours are listed, so longer bonds may be left out. HSE06 often makes so wide a gap too narrow, by a few tenths of an eV or, in the widest, by over 2 eV, so levels may lie further from one edge or both than is given, and one just inside the true gap may be missed. The edges' error also passes into the formation energies of charged states, and of those with a shallow or localised carrier.", "The remaining notes are on the crystal's structure and ground state.", "r²SCAN+rVV10 puts Cu's and Ag's filled d levels too high, so such a compound's gap is typically 1 to 2 eV too narrow, and can close."], "caution": "Some of these results are doubtful; see the notes after them.", "values": {"host_band_gap_eV": 3.99, "stable_charges": [1, 0, -1], "transition_levels": [{"charges": "+1/0", "above_valence_band_eV": 1.31, "below_conduction_band_eV": 2.67}, {"charges": "0/-1", "above_valence_band_eV": 2.96, "below_conduction_band_eV": 1.02}], "formation_energy_with_fermi_level_at_valence_band_top_eV": {"+1": -0.4, "0": 0.91, "-1": 3.87}, "formation_energy_with_fermi_level_in_mid_gap_eV": 0.91, "growth_for_these_energies": {"chemical_potentials_from_elements_at_0_K_eV": {"Ti": -3.52, "Al": -2.62}, "in_equilibrium_with": ["elemental Cu", "solid AlBr₃ (structure by analogy)", "solid TiBr₄ from the Materials Project"]}, "unpaired_electrons": {"+1": 0, "0": 1, "-1": 2}, "capture_of_a_carrier": {"charge_before": 1, "captures": "electron", "zero_phonon_line_eV": 2.67, "relaxation_energy_eV": 0.22, "mean_phonon_energy_meV": 23, "huang_rhys_factor": 9.6, "classical_barrier_to_nonradiative_capture_eV": 6.66, "emission_peak_if_radiative_eV": 2.45, "emission_width_at_300_K_eV": 0.26}}, "structure": {"cell": {"a": 5.617, "c": 10.573}, "sites": [["Cu", "2e", 0, 0, 0], ["Al", "2b", 0.5, 0, 0.25], ["Br", "8n", 0.2479, 0.265, 0.6267]], "relaxed_in": "r²SCAN+rVV10", "starting_structure": "a measured one from the Crystallography Open Database"}, "ground_state": {"method": "r²SCAN+rVV10", "program": "our DFT code", "energy_above_hull_meV_per_atom": 0, "magnetic_order": "none"}, "notes_on_the_results": {"notes": ["Aligned by the mean electrostatic potential, HSE06's valence-band top lies 1.06 eV below r²SCAN+rVV10's, and its conduction-band bottom 0.22 eV above r²SCAN+rVV10's, whose gap is 2.70 eV with the supercell's settings. Unless it is said below, a deep level stays put while those edges move, so its depth changes by that edge's shift.", "At a charge of +1, it has 4 Br at 2.38 Å, where Al had 4 Br at 2.32 Å. At a charge of 0, with one unpaired electron and 94% of the atoms' spin on one Ti, it has 4 Br at 2.43 Å, where Al had 4 Br at 2.32 Å. At a charge of −1, with two unpaired electrons and 99% of the atoms' spin on one Ti, it has 4 Br at 2.55 Å, where Al had 4 Br at 2.32 Å.", "By these energies the crystal can't form from Br₂ at 1000 K and 1 bar (−1.08 eV for Br), so the growth that needs the least of that gas is taken, whether or not it is the best.", "At a charge of +1 the defect can capture an electron from the conduction-band bottom, which frees 2.67 eV. The atoms then move, by 2.1 amu^½ Å in mass-weighted distance, and give 0.22 eV to phonons, so the emission peaks at 2.45 eV. Of that relaxation, 0.13 eV is the correction for the cell's size, mostly for the ions' polarisation beyond it. The motion and its forces are only those within the cell. By the forces that set off that motion, the phonons' mean energy is 23 meV, and so the Huang–Rhys factor is 9.6. That makes the band 0.17 eV wide at half its height in the cold, and 0.26 eV at 300 K. The two states' parabolas cross 6.7 eV up, which is the classical barrier to capture without light. Any error in HSE06's gap passes into these energies. Stiff modes rule the phonons' mean energy, so the Huang–Rhys factor is a lower bound. This isn't the light of a transition within Ti's own d or f shells, which wasn't calculated. In our tests in GaN, this method's emission peaks were 0.15 to 0.9 eV too low.", "With the Fermi level less than 0.40 eV above the valence-band top, or less than 0.11 eV below the conduction-band bottom, its energy is below zero, so it would form until it had pushed the Fermi level back."]}, "run_times": {"this_property": ["Our DFT code, r²SCAN single point, 2 runs (12 atoms): 8 s (36 k-points) and 15 s (128 k-points) on 4 vCPUs (AMD EPYC).", "Our DFT code, r²SCAN single point with band energies, 3 runs (12 atoms): from 6 s (36 k-points, bands at 6 k-points) to 17 s (36 k-points, bands at 43 k-points) on 4 vCPUs (AMD EPYC), summing to 37 s.", "Our DFT code, HSE06 single point with band energies (12 atoms, 32 k-points, bands at 1 k-point): 52 s on 16 vCPUs (AMD EPYC).", "Our DFT code, r²SCAN DFPT Γ-point phonons, permittivity and Born charges with their ground state (12 atoms, 75 k-points, further k-points of its own for the field's response): 38 s on 16 vCPUs (AMD EPYC).", "pydefect, finite-size charge corrections, 12 runs: 1 to 2 s each on 4 vCPUs (AMD EPYC), summing to 20 s.", "Its runs, timed or not, include those on the perfect crystal, and any on an element, but not those behind its hull of competing phases."]}}